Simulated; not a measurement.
{"formula": "YZnInSe3", "space_group": "Cmcm", "property": "Bader charges", "method": {"name": "r²SCAN+rVV10, with Bader's analysis of the density", "program": "our DFT code", "known_error": "In our tests on over 100 crystals, our DFT code's and VASP's mean charges of an element differed by 0.01 e in the median, and by about 0.3 e at most, in perchlorates, where our DFT code's match a calculation with all the electrons."}, "notes": ["A Bader charge is not an oxidation state: in a salt it's usually smaller, and in an alloy it also counts how the atoms share the space.", "Our own script averages the atoms' charges, and gives any maximum of the density on a bond between two like atoms of a non-metal or metalloid to those atoms.", "The remaining notes are on the crystal's structure and ground state.", "The gap in r²SCAN+rVV10 is typically 20 to 30% too narrow, by our tests."], "values": {"mean_charges_e": {"Y": 1.94, "Zn": 0.69, "In": 0.69, "Se": -1.11}, "mean_basin_volumes_Å3": {"Y": 14.9, "Zn": 13.8, "In": 28.4, "Se": 33.2}}, "structure": {"cell": {"a": 4.067, "b": 14.257, "c": 10.819}, "sites": [["Y", "4a", 0, 0, 0], ["Zn", "4c", 0, 0.4617, 0.25], ["In", "4c", 0, 0.7504, 0.25], ["Se", "4c", 0, 0.0675, 0.25], ["Se", "8f", 0, 0.3673, 0.0628]], "relaxed_in": "r²SCAN+rVV10", "starting_structure": "a calculated one from the Open Quantum Materials Database"}, "ground_state": {"method": "r²SCAN+rVV10", "program": "our DFT code", "energy_above_hull_meV_per_atom": 60, "magnetic_order": "none"}, "run_times": {"this_property": ["Our DFT code, r²SCAN+rVV10 single point with Bader charges (12 atoms, 144 k-points): 42 s on 4 vCPUs (AMD EPYC)."]}}